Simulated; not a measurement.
{"formula": "Gd", "space_group": "R-3m", "property": "optical response and colour of a metal", "method": {"name": "r²SCAN", "program": "dft", "known_error": "In our tests on 21 metals, its reflectance near 633 nm missed the measured one by 4 percentage points in the median, but by 19 to 28 in copper, TiN and AuAl₂, and in an earlier test by 38 in VN."}, "notes": ["The spectrum is that of independent particles, without local fields or spin–orbit coupling. The free electrons' damping isn't calculated, but taken as 0.1 eV. The transitions between bands are smeared by 0.1 eV, and their lifetimes, which would smooth peaks and dips, are left out.", "A reflectance is a flat surface's at normal incidence, and the colour is that of its mirror reflection in daylight. They and ε are means over polarisations. The film is free-standing and has that mean ε, and the sunlight is AM1.5G. The sphere is far smaller than the wavelength, and a value for a range is a mean over photon energy.", "These are the figures of the magnetic order that is given, and can change much with that order. The plasma energy and colour can be far off if the moments are false. r²SCAN misplaces the f levels of Gd, so the transitions from or to them are unreliable.", "The lowest plasmon is taken as the first energy at which ε₁ rises through zero with an ε₂ under 2, or under 5 if that zero is sharp. The strongest peak of energy loss can lie far higher. Over 8 eV ε₁ often grazes zero, so the plasmon can be many eV wide, and another zero could have counted. Its energy hasn't been tested against measurement.", "The remaining notes are on the crystal's structure and ground state.", "A real form can lie above another if it is made at high pressure or temperature. DFT can also misrank two forms, as r²SCAN puts rutile above anatase, and hcp Co above bcc.", "r²SCAN can choose the wrong magnetic order in a metal."], "caution": "The crystal's structure or ground state is in some doubt; see the notes after the results.", "values": {"unscreened_plasma_energy_of_free_electrons_eV": 2.43, "least_unscreened_plasma_energy_over_polarisations_eV": 1.48, "polarisation_of_plasmon_and_onset": "across c", "lowest_plasmon_eV": 11.75, "interband_onset_eV": null, "reflectance_percent": {"450 nm": 49, "550 nm": 49, "633 nm": 48, "650 nm": 50}, "permittivity_at_633_nm": {"ε1": -0.03, "ε2": 15}, "interband_ε2": {"0.5 eV": 52, "0.75 eV": 29, "1 eV": 29, "1.25 eV": 29, "1.5 eV": 23, "2 eV": 15, "3 eV": 11, "5 eV": 4.4}, "plasmonic_quality_−ε1/ε2_at_633_nm": 0.0, "colour_CIELAB": {"L*": 76, "a*": -1, "b*": 0, "C*": 1}, "sunlight_absorbed_by_an_opaque_piece_percent": 46, "daylight_through_a_10_nm_film_percent": 29, "width_of_hyperbolic_range_eV": 0.0, "absorption_of_a_small_sphere_in_water_um2_per_um3": {"400 to 700 nm": 20, "700 to 1350 nm": 5.8}, "mean_interband_ε2_from_800_to_2500_nm": 31}, "structure": {"cell": {"a": 3.665, "c": 26.536}, "sites": [["Gd", "3a", 0, 0, 0], ["Gd", "6c", 0, 0, 0.2231]], "relaxed_in": "r²SCAN", "starting_structure": "a calculated one from the Materials Project"}, "ground_state": {"method": "r²SCAN", "program": "dft", "energy_above_hull_meV_per_atom": 21, "magnetic_order": "antiferromagnetic"}, "notes_on_the_results": {"notes": ["The free electrons' plasma energy is 2.43 eV (2.8 across c and 1.5 along c). The plasmon is given for light polarised across c, where the crystal conducts best. That polarisation's ε₁ first rises through zero at 0.42 eV, but with an ε₂ of 43 that is too damped to count as a plasmon. The lowest zero that is sharp, or has little loss, is the plasmon at 11.75 eV.", "Up to 8 eV, the mean ε₂ of the transitions between bands has a local peak of 53 at 0.5 eV. For light polarised across c, the ε₂ of the transitions between bands is already over 1 at 0.3 eV, the lowest energy that is looked at, so no onset is given. A clear window, in which it stays under 1 just above the plasmon, is looked for only where the plasmon lies under 5 eV.", "The absorption of a small sphere of it in water has no strong, clear peak between 0.5 and 5 eV, but rises to 103 μm² per μm³ by 5 eV. The sphere's plasmon needs ε₁ near −3.5 and a small ε₂.", "From 7.52 eV to 7.89 eV, ε₁ is negative for one polarisation and positive for another, and that is the widest of several such stretches. But to count as hyperbolic it has to be larger in size than ε₂ in both, and no such range is 0.05 eV wide. Within that stretch it comes nearest at 7.79 eV, where ε is −0.76 + 3.6i across c and 0.80 + 3.9i along c.", "The remaining notes are on the crystal's structure and ground state.", "Another structure of this formula, a measured one (COD 9010991) in space group P6_3/mmc, lies 21 meV per atom below the crystal.", "A non-collinear magnetic order, of which none was calculated, is likely to be lower."]}, "run_times": {"this_property": ["r²SCAN single point with independent-particle optics (6 atoms, 1,352 k-points, 184 bands, k·p interpolation between the k-points, spin-polarised): 2.7 min on 16 vCPUs (AMD EPYC)."]}}